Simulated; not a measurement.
{"formula": "TiPtGe", "space_group": "F-43m", "property": "point defect", "of": {"defect": "C on Ge's site"}, "method": {"name": "HSE06 supercell at one k-point, with the atoms held where r²SCAN left them after a search in PBEsol, and corrected for its size", "program": "VASP 6.6.1, with our DFT code for the band gap and the permittivities, and pydefect 0.10.1 for the correction", "known_error": "This sort of defect wasn't checked systematically, but donors' levels deeper than 0.1 eV were 0.3 eV from measured ones on average, and anion vacancies' 0.5 eV."}, "notes": ["An electron that might trap itself beside it wasn't sought. Only the nearest neighbours are listed, so longer bonds may be left out.", "The remaining notes are on the crystal's structure and ground state.", "In an intermetallic compound, boride, carbide or silicide of a transition metal, the gap in r²SCAN can be too wide as well as too narrow.", "With spin–orbit coupling a gap in r²SCAN is usually too narrow, so it needn't be nearer the real one than the gap without."], "caution": "Some of these results are doubtful; see the notes after them.", "values": {"host_band_gap_eV": 1.63, "stable_charges": [2, 0, -3, -4], "further_charges_may_be_stable": true, "transition_levels": [{"charges": "+2/0", "above_valence_band_eV": 0.02, "below_conduction_band_eV": 1.61}, {"charges": "0/-3", "above_valence_band_eV": 1.21, "below_conduction_band_eV": 0.42}, {"charges": "-3/-4", "above_valence_band_eV": 1.25, "below_conduction_band_eV": 0.37}]}, "structure": {"cell": {"a": 5.948}, "sites": [["Ti", "4a", 0, 0, 0], ["Pt", "4c", 0.25, 0.25, 0.25], ["Ge", "4b", 0.5, 0.5, 0.5]], "relaxed_in": "r²SCAN", "starting_structure": "a calculated one from the Materials Project"}, "ground_state": {"method": "r²SCAN", "program": "our DFT code", "energy_above_hull_meV_per_atom": 0, "magnetic_order": "none"}, "notes_on_the_results": {"notes": ["Charges from +2 to −4 were calculated, in a supercell of 48 atoms whose images lie 10.3 Å apart. There, at one mean-value k-point, away from Γ, VASP relaxed 25 defect structures with PBEsol, and then, with r²SCAN, the best at each charge that the defect held. A relaxation stops, often at its first step in the second functional, once it is predicted to gain under 4 meV more in the first or 8 meV in the second, and that gain is counted. One that runs out of steps may have up to 50 meV left. The size correction (after Kumagai and Oba) uses a static permittivity of 22.", "VASP then ran HSE06 on seven of the defect's structures and on the perfect cell, with the atoms held. Those are the states that were stable in r²SCAN or might become so, and the hybrid hasn't tested any other charge. The valence-band top is the perfect cell's highest level, moved by r²SCAN's step from its k-point to the true top, and the gap of 1.6 eV is HSE06's by our DFT code. These values leave out spin–orbit coupling, which narrows the ground state's gap by 0.13 eV.", "As the Fermi level rises through the gap, the defect's charge goes from +2 to 0, then −3, then −4. (+2/0) lies 0.02 eV above the valence-band top and 1.61 eV below the conduction-band bottom. It takes more than one electron at once, but there the charge +1 lies 0.02 eV higher, so near that a negative U isn't shown. (0/−3) lies 1.21 eV above the valence-band top and 0.42 eV below the conduction-band bottom. It takes more than one electron at once (negative U), and there the charge −1 lies 0.29 eV higher and −2 lies 0.20 eV higher. (−3/−4) lies 1.25 eV above the valence-band top and 0.37 eV below the conduction-band bottom.", "Counting from the valence-band top, the study from r²SCAN's energies, in the same gap, has (0/−4) at 1.23 eV.", "At a charge of 0, it has 4 Pt at 2.44 to 2.50 Å and 6 Ti at 2.91 to 2.96 Å, where Ge had 4 Pt at 2.58 Å and 6 Ti at 2.97 Å. At a charge of +2, it has 3 Pt at 2.22 to 2.24 Å and 3 Ti at 2.62 to 2.65 Å, where Ge had 4 Pt at 2.58 Å and 6 Ti at 2.97 Å (of which 3 Ti are now 3.46 to 3.50 Å away and 1 Pt is now 3.33 Å away), and lies 0.7 Å off the site. At a charge of −3, with one unpaired electron and 37% of the atoms' spin on one Ti, it has 3 Ti at 2.05 to 2.60 Å and 2 Pt at 2.20 to 2.71 Å, where Ge had 4 Pt at 2.58 Å and 6 Ti at 2.97 Å (of which 3 Ti are now 3.67 to 4.03 Å away and 2 Pt are now 2.88 to 3.97 Å away), and lies 1.4 Å off the site. At a charge of −4, it has 3 Ti at 1.99 to 2.57 Å and 1 Pt at 2.15 Å, where Ge had 4 Pt at 2.58 Å and 6 Ti at 2.97 Å (of which 3 Ti are now 3.68 to 4.15 Å away and 3 Pt are now 2.78 to 4.06 Å away), and lies 1.5 Å off the site.", "That near the valence-band top, and at so high a charge, (+2/0) may not lie in the gap at all, given the error of the correction for the cell's size."]}, "run_times": {"this_property": ["Our DFT code, r²SCAN single point (3 atoms, 6×6×6 k-mesh): 4 s on 4 vCPUs (AMD EPYC).", "Our DFT code, HSE06 single point with band energies (3 atoms, 7×7×7 k-mesh, bands at 3 k-points): 24 s on 16 vCPUs (AMD EPYC).", "Our DFT code, r²SCAN single point with band energies (3 atoms, 7×7×7 k-mesh, bands at 4 k-points): 6 s on 4 vCPUs (AMD EPYC).", "Our DFT code, r²SCAN DFPT Γ-point phonons, permittivity and Born charges with their ground state (3 atoms, 7×7×7 k-mesh, further k-points of its own for the field's response): 13 s on 4 vCPUs (AMD EPYC).", "pydefect, finite-size charge corrections, 35 runs: 2 to 4 s each on 4 vCPUs (Intel Xeon), summing to 76 s.", "Its runs, timed or not, include those on the perfect crystal, and the semilocal search for the defect's structures."]}}